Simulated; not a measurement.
{"formula": "Pd2MnAl", "space_group": "Fm-3m", "property": "surface energy and work function", "of": {"face": "(1 0 0)", "terminations": ["2 Pd, with MnAl at 1.54 Å beneath it as cut", "MnAl, with 2 Pd at 1.54 Å beneath it as cut"]}, "method": {"name": "r²SCAN on a slab", "program": "dft", "known_error": "In our r²SCAN tests on four faces of Fe and Ni, work functions were 0.25 to 1.0 eV too low, and Fe's mean surface energy matched measurement; other magnets' are untested."}, "notes": ["The slab was started in the crystal's magnetic order, and no other was tried at the face.", "The surface stress is rough: in our test on one face of a metal, it went from 0.8 to 1.9 N/m with the mesh and the thickness.", "The moments are sizes, for each element's outermost atoms, however deep those lie. Each is within a sphere whose radius is about 0.4 of its atom's shortest bond, so a change in that bond at the face changes the value by that alone.", "The cut breaks 21.1 Pd–Al (2.66 Å), 21.1 Pd–Mn (2.66 Å), 10.6 Mn–Al (3.08 Å) and 10.6 Pd–Pd (3.08 Å) bonds per nm², for the two new faces together.", "The slab's two sides differ, so its energy and stress are their means, and any pair of numbers is in the order of the terminations.", "The slab is bare and stoichiometric. A learned potential (PET-OMat) chose its cut and starting positions, from which r²SCAN relaxed it, with its middle held. A reconstruction may have been missed, and no other thickness was tried.", "The remaining notes are on the crystal's structure and ground state.", "r²SCAN can give a metal moments that are too large, or that the real one lacks, and can choose the wrong order."], "caution": "The crystal's structure or ground state is in some doubt; see the notes after the results.", "values": {"mean_surface_energy_J_per_m2": 1.85, "work_function_eV": [4.72, 3.83], "mean_tensile_surface_stress_averaged_over_directions_N_per_m": 2.6, "outer_atoms_move_out_from_slab_middle_A": [{"Pd": -0.07}, {"Al": -0.15, "Mn": 0.07}], "moment_within_spheres_of_topmost_atoms_μB": [{"Mn": 4.06}, {"Mn": 4.29}], "their_moment_within_spheres_in_the_crystal_μB": [{"Mn": 4.07}, {"Mn": 4.07}]}, "structure": {"cell": {"a": 6.151}, "sites": [["Pd", "8c", 0.25, 0.25, 0.25], ["Mn", "4a", 0, 0, 0], ["Al", "4b", 0.5, 0.5, 0.5]], "relaxed_in": "r²SCAN", "starting_structure": "a calculated one from the Materials Project", "slab": {"atoms": 16, "thickness_A": 12.3, "surface_cell": {"a": 4.35, "b": 4.35, "gamma": 90.0}}}, "ground_state": {"method": "r²SCAN", "program": "dft", "energy_above_hull_meV_per_atom": 17, "magnetic_order": "ferromagnetic", "kind_of_order_is_decided_in_this_method": false}, "notes_on_the_results": {"notes": ["Another cut of this face gives 1.85 J/m².", "The remaining notes are on the crystal's structure and ground state.", "The magnetic order is undecided, since the lowest states are too close to rank with confidence."]}, "run_times": {"this_property": ["The learned potential PET-OMat, first guess at the structure, which DFT may not use (4 atoms): 10 s on 4 vCPUs (AMD EPYC).", "The learned potential PET-OMat, screening and relaxations of candidate slabs, 3 runs (at most 96 atoms): from 19 s (1 face) to 61 s (8 faces) on 16 vCPUs (AMD EPYC), summing to 1.8 min.", "r²SCAN relaxation in a fixed cell, 5 runs (spin-polarised, cell with vacuum): from 19 s (12 atoms, 81 k-points, 5 steps) to 77 s (32 atoms, 36 k-points, 4 steps) on 16 vCPUs (AMD EPYC), summing to 3.9 min.", "r²SCAN single point, 7 runs (spin-polarised): from 19 s (12 atoms, 169 k-points, cell with vacuum) to 2.1 min (24 atoms, 104 k-points, cell with vacuum) on 16 vCPUs (AMD EPYC), summing to 6.4 min.", "r²SCAN single point, 3 runs (4 atoms, spin-polarised): from 63 s (3,211 k-points) to 2.1 min (3,510 k-points) on 4 vCPUs (AMD EPYC), summing to 4.9 min.", "Together these used 3.6 vCPU-hours.", "These runs were for 5 cuts of its faces together."]}}